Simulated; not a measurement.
{"formula": "CuInSeS", "space_group": "Cc", "property": "phonon spectrum", "method": {"name": "harmonic phonons by finite displacements in r²SCAN", "program": "The DFT code for the forces and phonopy 4.13 for the dynamical matrices, with our own scripts for the force constants, their interpolation and the sums", "known_error": "In our tests of r²SCAN on insulators without moments, the highest optical frequency at Γ, without any longitudinal shift, was typically 1.3% from the measured one (91 crystals) and the entropy at 298 K 1.2% (62), with nine in ten within about 6 and 4%, but one soft polar mode was 30% too low. Those tests had phonopy's usual interpolation, and not this one, which hasn't been tested against measurement. It's least sure for the softest sound waves, which it can make too stiff or too soft, and so for the displacements, above all in layers, chains or molecules."}, "notes": ["The force constants are from frozen waves at 6 distinct wavevectors, on a superlattice that is at least 11 Å across.", "The sums over the modes are given whether or not the crystal survives to each temperature, and leave out anharmonicity and thermal expansion.", "An instability between the calculated wavevectors could be missed, as could a weak one to a uniform strain.", "The Debye temperature is that of a Debye spectrum with the same mean frequency, and can lie far from the usual one, which rests on the sound waves.", "Wavevectors q are in the reciprocal axes of the conventional cell. After ≡ comes the shortest equivalent one.", "The remaining notes are on the crystal's structure and ground state.", "r²SCAN puts Cu's and Ag's filled d levels too high, so such a compound's gap is typically 0.6 to 1.1 eV too narrow, and can close."], "caution": "Some of these results are doubtful; see the notes after them.", "values": {"has_imaginary_modes": false, "highest_frequency_cm-1": 310, "optical_frequencies_at_gamma_cm-1": [64, 65, 76, 78, 80, 88, 130, 134, 157, 163, 169, 191, 201, 204, 208, 266, 267, 281, 301, 302, 303], "frequencies_at_zone_boundary_cm-1": {"q = (1, 0, 0) ≡ (0, 1, 0)": [46, 47, 51, 51, 57, 59, 78, 81, 122, 123, 138, 140, 165, 169, 194, 204, 205, 211, 266, 269, 289, 298, 302, 304], "q = (1, 0, 1/2)": [47, 47, 51, 51, 57, 57, 80, 80, 122, 122, 138, 138, 168, 168, 198, 198, 209, 209, 270, 270, 291, 291, 304, 304], "q = (1/2, 1/2, 0)": [51, 56, 62, 65, 65, 69, 83, 86, 110, 115, 130, 145, 168, 169, 188, 202, 205, 211, 266, 271, 296, 300, 307, 309], "q = (0, 0, 1/2)": [51, 51, 59, 59, 60, 60, 73, 73, 108, 108, 141, 141, 170, 170, 200, 200, 212, 212, 272, 272, 291, 291, 308, 308], "q = (1/2, 1/2, 1/2)": [51, 53, 62, 64, 66, 70, 82, 86, 112, 116, 130, 143, 166, 171, 194, 197, 208, 210, 269, 272, 291, 302, 305, 309]}, "dispersion_cm-1": {"(ζ, 0, 0)": {"ζ = 0": [0, 0, 0, 64, 65, 76, 78, 80, 88, 130, 134, 157, 163, 169, 191, 201, 204, 208, 266, 267, 281, 301, 302, 303], "ζ = 1/4*": [25, 26, 53, 62, 66, 71, 76, 81, 87, 129, 134, 153, 166, 169, 190, 201, 205, 209, 266, 269, 287, 299, 303, 307], "ζ = 1/2*": [41, 43, 58, 60, 66, 76, 77, 82, 100, 127, 133, 145, 169, 169, 190, 202, 206, 210, 266, 271, 295, 295, 306, 307], "ζ = 3/4*": [47, 50, 55, 57, 62, 62, 75, 78, 124, 124, 132, 140, 166, 170, 192, 204, 205, 210, 267, 270, 291, 298, 304, 305], "ζ = 1": [46, 47, 51, 51, 57, 59, 78, 81, 122, 123, 138, 140, 165, 169, 194, 204, 205, 211, 266, 269, 289, 298, 302, 304]}, "(0, ζ, 0)": {"ζ = 0": [0, 0, 0, 64, 65, 76, 78, 80, 88, 130, 134, 157, 163, 169, 191, 201, 204, 208, 266, 267, 281, 301, 302, 303], "ζ = 1/4*": [21, 25, 43, 64, 65, 71, 77, 82, 88, 129, 134, 155, 164, 170, 190, 200, 204, 210, 266, 268, 283, 302, 303, 304], "ζ = 1/2*": [37, 47, 57, 64, 65, 76, 76, 84, 85, 129, 134, 150, 165, 170, 190, 201, 205, 210, 266, 271, 286, 302, 304, 306], "ζ = 3/4*": [46, 50, 53, 59, 63, 64, 70, 85, 107, 128, 136, 145, 165, 170, 193, 203, 206, 211, 266, 270, 289, 300, 303, 305], "ζ = 1": [46, 47, 51, 51, 57, 59, 78, 81, 122, 123, 138, 140, 165, 169, 194, 204, 205, 211, 266, 269, 289, 298, 302, 304]}, "(0, 0, ζ)": {"ζ = 0": [0, 0, 0, 64, 65, 76, 78, 80, 88, 130, 134, 157, 163, 169, 191, 201, 204, 208, 266, 267, 281, 301, 302, 303], "ζ = 1/8*": [17, 17, 30, 63, 64, 75, 76, 78, 86, 130, 135, 154, 164, 169, 192, 201, 205, 209, 267, 267, 282, 300, 301, 306], "ζ = 1/4*": [33, 33, 57, 62, 63, 70, 72, 75, 82, 130, 138, 148, 167, 170, 195, 202, 208, 211, 269, 269, 285, 297, 303, 308], "ζ = 3/8*": [45, 45, 59, 60, 64, 65, 72, 77, 87, 123, 140, 143, 169, 170, 198, 202, 210, 212, 271, 271, 288, 294, 305, 309], "ζ = 1/2": [51, 51, 59, 59, 60, 60, 73, 73, 108, 108, 141, 141, 170, 170, 200, 200, 212, 212, 272, 272, 291, 291, 308, 308]}}, "density_of_states": {"bin_width_cm-1": 20, "percent_of_modes": [0, 1, 12, 16, 5, 3, 9, 4, 8, 6, 11, 0, 0, 8, 6, 10]}, "mean_frequency_cm-1": 162, "mean_frequency_by_element_cm-1": {"Cu": 111, "In": 122, "Se": 154, "S": 262}, "debye_temperature_of_the_mean_frequency_K": 311, "widest_gap_cm-1": 54, "branch_groups": [{"branches": 12, "range_cm-1": [0, 157], "kinetic_energy_percent": {"Cu": 42, "In": 36, "Se": 16}}, {"branches": 2, "range_cm-1": [163, 171], "kinetic_energy_percent": {"Se": 68, "Cu": 30}}, {"branches": 4, "range_cm-1": [188, 212], "kinetic_energy_percent": {"Se": 67, "In": 29}}, {"branches": 2, "range_cm-1": [266, 272], "kinetic_energy_percent": {"S": 84, "Cu": 13}}, {"branches": 4, "range_cm-1": [281, 310], "kinetic_energy_percent": {"S": 87, "In": 11}}], "zero_point_energy_meV_per_atom": 30.2, "vibrational_free_energy_meV_per_atom": {"50 K": 29, "100 K": 24, "200 K": 2, "298 K": -30, "600 K": -174, "1000 K": -423}, "vibrational_entropy_J_per_K_mol_atoms": {"50 K": 5.4, "100 K": 14.0, "200 K": 27.4, "298 K": 36.4, "600 K": 53.3, "1000 K": 65.9}, "isochoric_heat_capacity_J_per_K_mol_atoms": {"50 K": 8.8, "100 K": 16.1, "200 K": 21.8, "298 K": 23.4, "600 K": 24.5, "1000 K": 24.8}, "isochoric_specific_heat_at_298_K_J_per_g_K": 0.323, "mean_on_site_force_constant_N_per_m": {"Cu": 57, "In": 140, "Se": 128, "S": 139}, "rms_displacement_along_one_axis_at_298_K_Å": {"Cu": 0.134, "In": 0.108, "Se": 0.103, "S": 0.102}, "rms_displacement_along_one_axis_at_0_K_Å": {"Cu": 0.055, "In": 0.042, "Se": 0.043, "S": 0.051}, "rms_displacement_by_axis_at_298_K_Å": {"Cu": {"a": 0.135, "b": 0.137, "c": 0.127}, "In": {"a": 0.108, "b": 0.109, "c": 0.108}, "Se": {"a": 0.101, "b": 0.102, "c": 0.102}, "S": {"a": 0.102, "b": 0.102, "c": 0.103}}}, "structure": {"cell": {"a": 8.006, "b": 8.007, "c": 6.958, "beta": 125.06}, "sites": [["Cu", "4a", 0, 0.1088, 0], ["In", "4a", 0.0193, 0.3709, 0.4992], ["Se", "4a", 0.3713, 0.1419, 0.2489], ["S", "4a", 0.401, 0.3873, 0.7497]], "relaxed_in": "r²SCAN", "starting_structure": "a calculated one from the Open Quantum Materials Database"}, "ground_state": {"method": "r²SCAN", "program": "dft", "energy_above_hull_meV_per_atom": 2, "magnetic_order": "none"}, "notes_on_the_results": {"notes": ["For the interpolation, each force constant is shared among its pair's periodic images, with weights that fall as the seventh power of their distance, and the shares are then adjusted to meet Born and Huang's conditions of rotational invariance and zero stress. That leaves the modes at the superlattice's own wavevectors as they were calculated.", "With so small a gap the electrons are smeared by 0.15 eV, as a metal's are, which can put some of them across it.", "The band gap in r²SCAN is too small for Born charges, so the LO–TO splitting is left out near Γ, and the top of each band of modes may be too low. So may the highest frequency, and any gap between the bands may be too wide or not be real.", "The zone's boundary is listed only where a wave doubles the cell. The softest mode there has 54% of its kinetic energy on In, 31% on Se and 11% on Cu, and moves the atoms mostly along c.", "The dispersion's lines are in the reciprocal axes of the conventional cell, and run from Γ up to the wave that doubles the primitive cell. A point with * is interpolated, which is least sure for the lowest branches, and can make a real mode imaginary, or an imaginary one real. Without the LO–TO splitting, its longitudinal modes may be too low at ζ = 0, and any interpolated point is less sure."]}, "run_times": {"this_property": ["r²SCAN single point, 111 runs: from 23 s (8 atoms, 576 k-points) to 1.8 min (16 atoms, 288 k-points) on 16 vCPUs (AMD EPYC), summing to 1.9 h.", "phonopy, phonon spectrum and thermal properties from given force constants (8 atoms): 1 s on 4 vCPUs (AMD EPYC).", "phonopy, phonon spectrum and thermal properties from given force constants (8 atoms): 1 s on 1 vCPU (Intel Xeon).", "phonopy, phonon density of states from given force constants (8 atoms): 1 s on 1 vCPU (Intel Xeon).", "phonopy, phonon dispersion from given force constants (8 atoms): 1 s on 1 vCPU (Intel Xeon).", "Together these used 31 vCPU-hours."]}}